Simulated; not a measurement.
{"series": "Wet etching of SiF₃–GeH₃, with 3 further water molecules", "what_changes": "the etchant", "about": "These values are gathered from the members' own records, and the series may have further members that aren't given here. A pair of members is compared in the methods that have both. The methods disagree on it if two put it in opposite orders, each by more than any stated margin, and it's otherwise too close to tell if one is within that margin. Signs are counted likewise. A percentage is null where the mean size is within the margin. Agreement between methods doesn't show that they're right.", "quantities": [{"quantity": "the free-energy barrier at 25 °C, in kJ/mol, as the largest rise from the separate reactants, their complex or an intermediate", "methods_and_checks": ["Each cluster is a free molecule, whose name gives the bond that breaks after a dash, or as atoms 1 and 2 of its SMILES, and one step's rate isn't a film's etch rate. The functionals' values are def2-TZVPD single points by PySCF 2.15.1, in SMD water unless another continuum is named, on B3LYP-D4's structures, which a learned potential proposed, and with B3LYP-D4's vibrations. Any CCSD(T) is Psi4 1.11's DLPNO, with MP2's correction to the basis limit and ωB97M-V's solvation. The separate reactants are the cluster alone, and the etchant with its waters, each at 1 mol/L but for water, which is pure. Every method's barrier is along the path whose top is the lowest found by ωB97M-V, though it may start from a minimum beside that path, and every method's highest free energy is on that same path, which needn't be the lowest by the other methods. These calculations missed their check against measurements. ωB97M-V's barriers are 13 kJ/mol (17%) off on average for molecules in water, and order 49 of 53 clearly different pairs rightly, but its differences are about as far off as the measured ones are large. Against films' etch rates it's 27 kJ/mol (30%) off for Si, Ge and their compounds, and 44 (54%) too low for metals' oxides. It orders only 24 of 35 clear pairs of films rightly, and wrongly makes nitride faster than silica in dilute HF, and Ge slower than Si in H₂O₂.", {"for": ["OH⁻"], "about": "Water's own path also runs in such a bath, so a barrier above water's doesn't mean that this etchant slows the step."}, {"for": ["H₂O₂, as an oxidant", "HO₂⁻, as an oxidant", "peracetic acid, as an oxidant"], "about": "In our oxidations by peroxides, ωB97M-V is on average 14 kJ/mol (about 12% of the barrier) above CCSD(T) at 100 highest saddles whose O–O is over 1.7 Å, by up to 49, but on average level with it at 292 shorter ones. So a barrier with a long O–O is probably too high, and its choice between two mechanisms with unlike O–O lengths is unreliable."}, {"for": ["H₂O₂, as an oxidant", "HO₂⁻, as an oxidant", "peracetic acid, as an oxidant"], "about": "The products' complex is the lowest oxidised form that was found, which may lie further steps beyond the last saddle."}], "members": [{"member": "water", "note": "Associative.", "ωB97M-V": 76.2, "PBE0-D3(BJ)": 75.2, "r²SCAN-D4": 66.3, "LC-ωPBE-D3(BJ)": 94.3, "ωB97M-V in C-PCM": 86.2}, {"member": "OH⁻", "note": "Associative.", "ωB97M-V": 50.4, "PBE0-D3(BJ)": 50.6, "r²SCAN-D4": 46.8, "LC-ωPBE-D3(BJ)": 75.0, "CCSD(T)": 46.9, "ωB97M-V in C-PCM": 45.7}, {"member": "HF", "note": "Associative. Its record lists a doubt.", "ωB97M-V": 87.7, "PBE0-D3(BJ)": 92.6, "r²SCAN-D4": 77.9, "LC-ωPBE-D3(BJ)": 108.8, "CCSD(T)": 93.4, "ωB97M-V in C-PCM": 95.6}, {"member": "F⁻", "note": "Associative.", "ωB97M-V": 51.3, "PBE0-D3(BJ)": 55.7, "r²SCAN-D4": 43.9, "LC-ωPBE-D3(BJ)": 74.2, "CCSD(T)": 51.5, "ωB97M-V in C-PCM": 52.5}, {"member": "HF₂⁻", "note": "Associative. Its record lists a doubt.", "ωB97M-V": 37.2, "PBE0-D3(BJ)": 44.7, "r²SCAN-D4": 35.8, "LC-ωPBE-D3(BJ)": 62.7, "ωB97M-V in C-PCM": 45.6}, {"member": "H₂O₂, as an oxidant", "note": "Oxidation in several steps.", "ωB97M-V": 62.1, "PBE0-D3(BJ)": 46.5, "r²SCAN-D4": 25.2, "LC-ωPBE-D3(BJ)": 78.3, "ωB97M-V in C-PCM": 68.3}, {"member": "HO₂⁻, as an oxidant", "note": "Oxidation in several steps. Its record lists a doubt.", "ωB97M-V": 43.4, "PBE0-D3(BJ)": 37.0, "r²SCAN-D4": 30.7, "LC-ωPBE-D3(BJ)": 62.6, "ωB97M-V in C-PCM": 42.8}, {"member": "peracetic acid, as an oxidant", "note": "Oxidation in several steps.", "ωB97M-V": 49.5, "PBE0-D3(BJ)": 35.6, "r²SCAN-D4": 26.6, "LC-ωPBE-D3(BJ)": 65.7, "ωB97M-V in C-PCM": 61.5}], "agreement": {"margin": 4.0, "all methods": {"on_each_member's_sign": {"agree": 8, "disagree": 0}, "on_each_pair's_order": {"agree": 15, "disagree": 9, "too_close_to_tell": 4}}, "PBE0-D3(BJ) against ωB97M-V": {"on_each_member's_sign": {"agree": 8, "disagree": 0}, "on_each_pair's_order": {"agree": 19, "disagree": 4, "too_close_to_tell": 5}, "mean_difference": -2.49, "mean_absolute_difference_as_percent_of_the_mean_size": 11.8, "mean_absolute_difference_in_changes_between_members_as_percent_of_their_mean_size": 52.0}, "r²SCAN-D4 against ωB97M-V": {"on_each_member's_sign": {"agree": 8, "disagree": 0}, "on_each_pair's_order": {"agree": 17, "disagree": 7, "too_close_to_tell": 4}, "mean_difference": -13.1, "mean_absolute_difference_as_percent_of_the_mean_size": 22.8, "mean_absolute_difference_in_changes_between_members_as_percent_of_their_mean_size": 64.9}, "LC-ωPBE-D3(BJ) against ωB97M-V": {"on_each_member's_sign": {"agree": 8, "disagree": 0}, "on_each_pair's_order": {"agree": 21, "disagree": 0, "too_close_to_tell": 7}, "mean_difference": 20.5, "mean_absolute_difference_as_percent_of_the_mean_size": 35.8, "mean_absolute_difference_in_changes_between_members_as_percent_of_their_mean_size": 22.2}, "ωB97M-V in C-PCM against ωB97M-V": {"on_each_member's_sign": {"agree": 8, "disagree": 0}, "on_each_pair's_order": {"agree": 22, "disagree": 0, "too_close_to_tell": 6}, "mean_difference": 5.05, "mean_absolute_difference_as_percent_of_the_mean_size": 11.1, "mean_absolute_difference_in_changes_between_members_as_percent_of_their_mean_size": 34.7}, "CCSD(T) against ωB97M-V": {"on_each_member's_sign": {"agree": 3, "disagree": 0}, "on_each_pair's_order": {"agree": 2, "disagree": 0, "too_close_to_tell": 1}, "mean_difference": 0.8, "mean_absolute_difference_as_percent_of_the_mean_size": 5.0, "mean_absolute_difference_in_changes_between_members_as_percent_of_their_mean_size": 24.7}}}, {"quantity": "the path's highest free energy above the separate reactants at 25 °C, in kJ/mol", "methods_and_checks": ["Each cluster is a free molecule, whose name gives the bond that breaks after a dash, or as atoms 1 and 2 of its SMILES, and one step's rate isn't a film's etch rate. The functionals' values are def2-TZVPD single points by PySCF 2.15.1, in SMD water unless another continuum is named, on B3LYP-D4's structures, which a learned potential proposed, and with B3LYP-D4's vibrations. Any CCSD(T) is Psi4 1.11's DLPNO, with MP2's correction to the basis limit and ωB97M-V's solvation. The separate reactants are the cluster alone, and the etchant with its waters, each at 1 mol/L but for water, which is pure. Every method's barrier is along the path whose top is the lowest found by ωB97M-V, though it may start from a minimum beside that path, and every method's highest free energy is on that same path, which needn't be the lowest by the other methods. These calculations missed their check against measurements. ωB97M-V's barriers are 13 kJ/mol (17%) off on average for molecules in water, and order 49 of 53 clearly different pairs rightly, but its differences are about as far off as the measured ones are large. Against films' etch rates it's 27 kJ/mol (30%) off for Si, Ge and their compounds, and 44 (54%) too low for metals' oxides. It orders only 24 of 35 clear pairs of films rightly, and wrongly makes nitride faster than silica in dilute HF, and Ge slower than Si in H₂O₂.", {"for": ["OH⁻"], "about": "Water's own path also runs in such a bath, so a barrier above water's doesn't mean that this etchant slows the step."}, {"for": ["H₂O₂, as an oxidant", "HO₂⁻, as an oxidant", "peracetic acid, as an oxidant"], "about": "In our oxidations by peroxides, ωB97M-V is on average 14 kJ/mol (about 12% of the barrier) above CCSD(T) at 100 highest saddles whose O–O is over 1.7 Å, by up to 49, but on average level with it at 292 shorter ones. So a barrier with a long O–O is probably too high, and its choice between two mechanisms with unlike O–O lengths is unreliable."}, {"for": ["H₂O₂, as an oxidant", "HO₂⁻, as an oxidant", "peracetic acid, as an oxidant"], "about": "The products' complex is the lowest oxidised form that was found, which may lie further steps beyond the last saddle."}], "members": [{"member": "water", "ωB97M-V": 76.2, "PBE0-D3(BJ)": 75.2, "r²SCAN-D4": 66.3, "LC-ωPBE-D3(BJ)": 94.3, "ωB97M-V in C-PCM": 86.2}, {"member": "OH⁻", "ωB97M-V": 42.0, "PBE0-D3(BJ)": 44.5, "r²SCAN-D4": 38.2, "LC-ωPBE-D3(BJ)": 46.3, "CCSD(T)": 46.8, "ωB97M-V in C-PCM": 45.0}, {"member": "HF", "ωB97M-V": 87.7, "PBE0-D3(BJ)": 92.6, "r²SCAN-D4": 77.9, "LC-ωPBE-D3(BJ)": 108.8, "CCSD(T)": 93.4, "ωB97M-V in C-PCM": 95.6}, {"member": "F⁻", "ωB97M-V": 30.7, "PBE0-D3(BJ)": 38.2, "r²SCAN-D4": 28.5, "LC-ωPBE-D3(BJ)": 58.0, "CCSD(T)": 33.4, "ωB97M-V in C-PCM": 35.4}, {"member": "HF₂⁻", "ωB97M-V": 33.6, "PBE0-D3(BJ)": 42.4, "r²SCAN-D4": 28.1, "LC-ωPBE-D3(BJ)": 62.7, "ωB97M-V in C-PCM": 37.6}, {"member": "H₂O₂, as an oxidant", "ωB97M-V": 62.1, "PBE0-D3(BJ)": 46.5, "r²SCAN-D4": 25.2, "LC-ωPBE-D3(BJ)": 78.3, "ωB97M-V in C-PCM": 68.3}, {"member": "HO₂⁻, as an oxidant", "ωB97M-V": 32.3, "PBE0-D3(BJ)": 37.0, "r²SCAN-D4": 30.7, "LC-ωPBE-D3(BJ)": 37.9, "ωB97M-V in C-PCM": 37.8}, {"member": "peracetic acid, as an oxidant", "ωB97M-V": 49.5, "PBE0-D3(BJ)": 35.6, "r²SCAN-D4": 26.6, "LC-ωPBE-D3(BJ)": 65.7, "ωB97M-V in C-PCM": 61.5}], "agreement": {"margin": 4.0, "all methods": {"on_each_member's_sign": {"agree": 8, "disagree": 0}, "on_each_pair's_order": {"agree": 14, "disagree": 7, "too_close_to_tell": 7}}, "PBE0-D3(BJ) against ωB97M-V": {"on_each_member's_sign": {"agree": 8, "disagree": 0}, "on_each_pair's_order": {"agree": 19, "disagree": 2, "too_close_to_tell": 7}, "mean_difference": -0.263, "mean_absolute_difference_as_percent_of_the_mean_size": 14.2, "mean_absolute_difference_in_changes_between_members_as_percent_of_their_mean_size": 41.8}, "r²SCAN-D4 against ωB97M-V": {"on_each_member's_sign": {"agree": 8, "disagree": 0}, "on_each_pair's_order": {"agree": 16, "disagree": 4, "too_close_to_tell": 8}, "mean_difference": -11.6, "mean_absolute_difference_as_percent_of_the_mean_size": 22.4, "mean_absolute_difference_in_changes_between_members_as_percent_of_their_mean_size": 52.5}, "LC-ωPBE-D3(BJ) against ωB97M-V": {"on_each_member's_sign": {"agree": 8, "disagree": 0}, "on_each_pair's_order": {"agree": 22, "disagree": 2, "too_close_to_tell": 4}, "mean_difference": 17.2, "mean_absolute_difference_as_percent_of_the_mean_size": 33.3, "mean_absolute_difference_in_changes_between_members_as_percent_of_their_mean_size": 42.0}, "ωB97M-V in C-PCM against ωB97M-V": {"on_each_member's_sign": {"agree": 8, "disagree": 0}, "on_each_pair's_order": {"agree": 25, "disagree": 0, "too_close_to_tell": 3}, "mean_difference": 6.66, "mean_absolute_difference_as_percent_of_the_mean_size": 12.9, "mean_absolute_difference_in_changes_between_members_as_percent_of_their_mean_size": 14.5}, "CCSD(T) against ωB97M-V": {"on_each_member's_sign": {"agree": 3, "disagree": 0}, "on_each_pair's_order": {"agree": 3, "disagree": 0}, "mean_difference": 4.4, "mean_absolute_difference_as_percent_of_the_mean_size": 8.2, "mean_absolute_difference_in_changes_between_members_as_percent_of_their_mean_size": 5.3}}}, {"quantity": "the free energy of the whole reaction with the neutral reagent, between separate molecules with no explicit water at 25 °C, in kJ/mol", "methods_and_checks": ["Each cluster is a free molecule, whose name gives the bond that breaks after a dash, or as atoms 1 and 2 of its SMILES, and one step's rate isn't a film's etch rate. The functionals' values are def2-TZVPD single points by PySCF 2.15.1, in SMD water unless another continuum is named, on B3LYP-D4's structures, which a learned potential proposed, and with B3LYP-D4's vibrations. Any CCSD(T) is Psi4 1.11's DLPNO, with MP2's correction to the basis limit and ωB97M-V's solvation. The separate reactants are the cluster alone, and the etchant with its waters, each at 1 mol/L but for water, which is pure.", "Against eight measured equilibria, ωB97M-V's net reactions are 28 kJ/mol (109%) too favourable for the four in which HF replaces a borate's OH, and 6 (47%) off on average for the rest.", {"for": ["HF"], "about": "Against the NBS tables (Wagman et al., J. Phys. Chem. Ref. Data 11, Suppl. 2, 1982), ωB97M-V in SMD hydrates a lone HF 14 kJ/mol (43%) too weakly, and a water 4 kJ/mol (16%) too strongly, which by itself makes the side with HF too high."}], "members": [{"member": "water", "ωB97M-V": -101.2, "PBE0-D3(BJ)": -88.8, "r²SCAN-D4": -103.5, "LC-ωPBE-D3(BJ)": -93.2, "CCSD(T)": -102.6, "ωB97M-V in C-PCM": -110.0}, {"member": "HF", "ωB97M-V": -112.9, "PBE0-D3(BJ)": -99.6, "r²SCAN-D4": -118.3, "LC-ωPBE-D3(BJ)": -102.7, "CCSD(T)": -116.9, "ωB97M-V in C-PCM": -119.3}, {"member": "H₂O₂, as an oxidant", "ωB97M-V": -467.9, "PBE0-D3(BJ)": -449.4, "r²SCAN-D4": -462.0, "LC-ωPBE-D3(BJ)": -461.7, "CCSD(T)": -478.6, "ωB97M-V in C-PCM": -467.4}, {"member": "peracetic acid, as an oxidant", "ωB97M-V": -471.3, "PBE0-D3(BJ)": -450.4, "r²SCAN-D4": -455.8, "LC-ωPBE-D3(BJ)": -466.1, "CCSD(T)": -479.2, "ωB97M-V in C-PCM": -468.8}], "agreement": {"margin": 4.0, "all methods": {"on_each_member's_sign": {"agree": 4, "disagree": 0}, "on_each_pair's_order": {"agree": 5, "disagree": 1}}, "PBE0-D3(BJ) against ωB97M-V": {"on_each_member's_sign": {"agree": 4, "disagree": 0}, "on_each_pair's_order": {"agree": 5, "disagree": 0, "too_close_to_tell": 1}, "mean_difference": 16.3, "mean_absolute_difference_as_percent_of_the_mean_size": 5.6, "mean_absolute_difference_in_changes_between_members_as_percent_of_their_mean_size": 2.1}, "r²SCAN-D4 against ωB97M-V": {"on_each_member's_sign": {"agree": 4, "disagree": 0}, "on_each_pair's_order": {"agree": 5, "disagree": 0, "too_close_to_tell": 1}, "mean_difference": 3.42, "mean_absolute_difference_as_percent_of_the_mean_size": 2.5, "mean_absolute_difference_in_changes_between_members_as_percent_of_their_mean_size": 4.8}, "LC-ωPBE-D3(BJ) against ωB97M-V": {"on_each_member's_sign": {"agree": 4, "disagree": 0}, "on_each_pair's_order": {"agree": 5, "disagree": 0, "too_close_to_tell": 1}, "mean_difference": 7.4, "mean_absolute_difference_as_percent_of_the_mean_size": 2.6, "mean_absolute_difference_in_changes_between_members_as_percent_of_their_mean_size": 1.1}, "CCSD(T) against ωB97M-V": {"on_each_member's_sign": {"agree": 4, "disagree": 0}, "on_each_pair's_order": {"agree": 5, "disagree": 0, "too_close_to_tell": 1}, "mean_difference": -6.0, "mean_absolute_difference_as_percent_of_the_mean_size": 2.1, "mean_absolute_difference_in_changes_between_members_as_percent_of_their_mean_size": 2.2}, "ωB97M-V in C-PCM against ωB97M-V": {"on_each_member's_sign": {"agree": 4, "disagree": 0}, "on_each_pair's_order": {"agree": 5, "disagree": 0, "too_close_to_tell": 1}, "mean_difference": -3.05, "mean_absolute_difference_as_percent_of_the_mean_size": 1.6, "mean_absolute_difference_in_changes_between_members_as_percent_of_their_mean_size": 2.8}}}]}